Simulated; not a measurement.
{"formula": "Ag5CuS3", "space_group": "C2/m", "property": "plasma frequency and Fermi velocity", "method": {"name": "r²SCAN", "program": "The DFT code and BoltzTraP2 26.3.1", "known_error": "In our tests on 28 metals, its plasma frequencies missed the measured ones by 13% in the median and were mostly too high, most of all in the magnets Fe and FeSn, at 1.7 and 2.6 times the measured."}, "notes": ["The remaining notes are on the crystal's structure and ground state.", "r²SCAN puts Cu's and Ag's filled d levels too high, so such a compound's gap is typically 0.6 to 1.1 eV too narrow, and can close."], "caution": "Some of these results are doubtful; see the notes after them.", "structure": {"cell": {"a": 10.852, "b": 7.957, "c": 8.437, "beta": 100.43}, "sites": [["Ag", "4g", 0, 0.315, 0], ["Ag", "4i", 0.2758, 0, 0.0948], ["Ag", "4i", 0.4876, 0, 0.6749], ["Ag", "8j", 0.1449, 0.2072, 0.6821], ["Cu", "4i", 0.0721, 0, 0.2649], ["S", "2a", 0, 0, 0], ["S", "2c", 0, 0, 0.5], ["S", "4i", 0.2927, 0, 0.3884], ["S", "4i", 0.3129, 0, 0.8228]], "relaxed_in": "r²SCAN", "starting_structure": "a calculated one from the Alexandria database"}, "values": {"plasma_frequency_eV": null, "rms_fermi_velocity_1e5_m_per_s": null, "resistivity_times_mean_free_path_1e-16_ohm_m2": null}, "ground_state": {"method": "r²SCAN", "program": "dft", "energy_above_hull_meV_per_atom": 82, "magnetic_order": "none"}, "notes_on_the_results": {"notes": ["BoltzTraP2 interpolated the bands from 3290 irreducible k-points. The sums over the Fermi surface are at 300 K, without spin–orbit coupling. The plasma frequency is Drude's, unscreened. All electrons are taken to have one mean free path λ, which isn't calculated. Correlations that make electrons heavier are left out. The figures below failed a check, so they are only a guide, and aren't given as values.", "The plasma frequency is 0.34 eV at 9° from the normal to the bc plane, 0.23 at 9° from c and 0.13 along b, with a root mean square of 0.25. The root-mean-square velocity is 2.70 × 10⁵ m/s. On their own k-mesh, these sums have 0.006 states per eV and atom at the Fermi level.", "The resistivity times λ is 1300 × 10⁻¹⁶ Ω m² at 12° from the normal to the bc plane, 3200 at 12° from c and 6800 along b, with a harmonic mean of 2500. A product of over 999 isn't given as a value, since it is only rough, and the k-mesh's noise can make it far too low.", "With under 0.02 states per eV and atom at the Fermi level the sums are unsure, since the k-meshes may miss or misjudge such small pockets of carriers. The valence and conduction bands overlap by next to nothing, if at all, so the number of carriers depends strongly on the temperature.", "A plasma frequency under 0.2 eV may be mostly the k-mesh's noise."]}, "run_times": {"this_property": ["r²SCAN single point with band energies, 14 runs (18 atoms, 144 k-points): from 23 s (bands at 72 k-points) to 63 s (bands at 477 k-points) on 16 vCPUs, summing to 11 min.", "BoltzTraP2, band interpolation and Boltzmann transport, 4 runs (18 atoms, 3 bands): from 2 s (72 irreducible k-points) to 7 s (1,214 irreducible k-points) on 4 vCPUs (AMD EPYC), summing to 14 s.", "BoltzTraP2, band interpolation and Boltzmann transport (18 atoms, 3 bands, 3,290 irreducible k-points): 28 s on 32 vCPUs (AMD EPYC).", "Together these used 3.1 vCPU-hours."]}}